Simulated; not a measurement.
{"formula": "C17H18O2", "space_group": "P2_1", "property": "Bader charges", "method": {"name": "r²SCAN+rVV10, with Bader's analysis of the density", "program": "our DFT code", "known_error": "In our tests on over 100 crystals, our DFT code's and VASP's mean charges of an element differed by 0.01 e in the median, and by about 0.3 e at most, in perchlorates, where our DFT code's match a calculation with all the electrons."}, "notes": ["Sites are numbered by element in the order of the structure's list, and are given only where an element's atoms differ by 0.05 e or more.", "A Bader charge is not an oxidation state: in a salt it's usually smaller, and in an alloy it also counts how the atoms share the space.", "Our own script averages the atoms' charges, and gives any maximum of the density on a bond between two like atoms of a non-metal or metalloid to those atoms.", "The remaining notes are on the crystal's structure and ground state.", "In a crystal of molecules, the gap in r²SCAN+rVV10 was typically 35 to 45% narrower than by G₀W₀ in our tests."], "structure": {"cell": {"a": 6.34, "b": 10.14, "c": 10.609, "beta": 103.83}, "sites": [["C", "2a", -0.0049, 0, 0.1301], ["C", "2a", 0.0034, 0.0309, 0.2657], ["C", "2a", 0.1656, 0.1018, 0.3392], ["C", "2a", 0.1775, 0.0531, 0.0758], ["C", "2a", 0.2274, 0.671, 0.3012], ["C", "2a", 0.2589, 0.9475, 0.6281], ["C", "2a", 0.2897, 0.6897, 0.4348], ["C", "2a", 0.281, 0.178, 0.1436], ["C", "2a", 0.3544, 0.7205, 0.2219], ["C", "2a", 0.3559, 0.8235, 0.6925], ["C", "2a", 0.3505, 0.1547, 0.2904], ["C", "2a", 0.3946, 0.3085, 0.5893], ["C", "2a", 0.4248, 0.8474, 0.8398], ["C", "2a", 0.4521, 0.2798, 0.3631], ["C", "2a", 0.4552, 0.2886, 0.723], ["C", "2a", 0.4786, 0.7596, 0.4914], ["C", "2a", 0.4711, 0.2238, 0.0905], ["H", "2a", 0.127, 0.4928, 0.6946], ["H", "2a", 0.0797, 0.6167, 0.2603], ["H", "2a", 0.1163, 0.0681, 0.9714], ["H", "2a", 0.1585, 0.2569, 0.1266], ["H", "2a", 0.1639, 0.1209, 0.4396], ["H", "2a", 0.188, 0.6485, 0.4937], ["H", "2a", 0.2293, 0.7478, 0.6744], ["H", "2a", 0.2462, 0.3617, 0.5456], ["H", "2a", 0.2811, 0.8753, 0.8738], ["H", "2a", 0.3057, 0.7051, 0.1177], ["H", "2a", 0.3015, 0.9752, 0.0883], ["H", "2a", 0.3282, 0.3578, 0.3437], ["H", "2a", 0.378, 1.0235, 0.6145], ["H", "2a", 0.3542, 0.3267, 0.7843], ["H", "2a", 0.4088, 0.6441, 0.8983], ["H", "2a", 0.4133, 0.2441, -0.0131], ["H", "2a", 0.4597, 0.4294, 0.1385], ["H", "2a", 0.478, 0.078, 0.3089], ["O", "2a", 0.0654, 0.969, 0.5946], ["O", "2a", 0.152, 0.4334, 0.936]], "relaxed_in": "r²SCAN+rVV10", "starting_structure": "a measured one from the Crystallography Open Database"}, "values": {"mean_charges_e": {"C": 0.1, "H": 0.04, "O": -1.2}, "charges_of_unlike_sites_e": {"C1": 1.0, "C2": -0.05, "C3": -0.08, "C4": -0.03, "C5": -0.04, "C6": 1.01, "C7": -0.06, "C8": 0.05, "C9": -0.05, "C10": 0.01, "C11": 0.03, "C12": -0.07, "C13": 0.01, "C14": 0.03, "C15": -0.07, "C16": -0.05, "C17": 0.02, "H1": 0.06, "H2": 0.06, "H3": 0.03, "H4": 0.01, "H5": 0.08, "H6": 0.06, "H7": 0.03, "H8": 0.07, "H9": 0.0, "H10": 0.04, "H11": 0.04, "H12": 0.03, "H13": 0.05, "H14": 0.07, "H15": 0.0, "H16": 0.03, "H17": 0.03, "H18": 0.03}, "mean_basin_volumes_Å3": {"C": 9.4, "H": 6.8, "O": 19.5}}, "ground_state": {"method": "r²SCAN+rVV10", "program": "our DFT code", "energy_above_hull_meV_per_atom": 165, "magnetic_order": "none"}, "notes_on_the_results": {"notes": ["The basins leave out 3% of the cell, where the density is under 0.001 electrons per bohr³.", "The remaining notes are on the crystal's structure and ground state.", "Its volume ends 6% smaller and its cell's b ends 8% shorter than in the measured structure from which it began. The calculation leaves out thermal and zero-point expansion."]}, "run_times": {"this_property": ["Our DFT code, r²SCAN+rVV10 single point with Bader charges (74 atoms, 60 k-points): 25 s on 16 vCPUs (AMD EPYC)."]}}